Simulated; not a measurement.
{"formula": "LaBr2", "space_group": "P6_3/mmc", "property": "altermagnetism and spin splitting", "method": {"name": "r²SCAN+rVV10", "program": "dft", "known_error": "Its classing of a given order agreed with a second analysis for all 137 antiferromagnets in our tests, so it is as sure as the calculated order and structure."}, "notes": ["These values belong to the calculated collinear order, which may well not be the real one, and another order would have others.", "The remaining notes are on the crystal's structure and ground state.", "r²SCAN+rVV10 can choose the wrong magnetic order, or give one to a crystal that really has none."], "caution": "The crystal's structure or ground state is in some doubt; see the notes after the results.", "structure": {"cell": {"a": 4.094, "c": 13.86}, "sites": [["La", "2b", 0, 0, 0.25], ["Br", "4f", "1/3", "2/3", 0.1109]], "relaxed_in": "r²SCAN+rVV10", "starting_structure": "a measured one from the Crystallography Open Database"}, "values": {"is_altermagnet": false, "largest_spin_moment_within_a_sphere_μB": 0.34}, "ground_state": {"method": "r²SCAN+rVV10", "program": "dft", "energy_above_hull_meV_per_atom": 19, "magnetic_order": "antiferromagnetic", "kind_of_order_is_decided_in_this_method": false}, "notes_on_the_results": {"notes": ["In the calculated order, spins are parallel out to 4.09 Å, and opposed in all of the La–La pairs at 6.93 Å and in none at 7.09 Å. The real crystal's pattern can be another.", "It isn't an altermagnet, since an inversion takes one spin's atoms to the other's, which makes the two spins' bands the same at every k-point. None of the orders that were searched is one.", "The remaining notes are on the crystal's structure and ground state.", "The magnetic order is undecided, since the lowest states are too close to rank with confidence.", "The gap depends on the order: in r²SCAN+rVV10 and on the same k-points, another state, with a net moment of 1.0 μB per formula unit, has a gap that is 0.08 eV narrower.", "At its size, the gap in r²SCAN+rVV10 is typically 20 to 40% too narrow, by our tests, and can be under half the real one."]}}